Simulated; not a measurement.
{"formula": "AgZn2", "space_group": "C2/m", "property": "orbital make-up of the electronic states", "method": {"name": "r²SCAN, with Löwdin's projections of the states", "program": "our DFT code", "known_error": "In our tests on 61 crystals, our DFT code and VASP agreed within 0.05 eV on a centre and 1 point on a share nine times in ten, but another choice of orbitals often changes a share by 10 to 60% of itself, and typically moves a centre by 0.1 eV, or by 0.3 for an early metal's d and 0.7 for a metal's p."}, "notes": ["Our DFT code projects the states on free atoms' orbitals, made orthogonal by Löwdin's method, and our own script averages over energy, so counts and shares are approximate.", "A shell's centre is the mean energy of the middle 80% of its filled states, over all its element's atoms, and its marks are the means around their 10% and 90% points. Its count includes its share of the bonds, so a formally empty shell has one too.", "In our tests against measurement (in arXiv:1505.05245 and arXiv:2007.11150), r²SCAN put the d states of Zn and Cd 1.6 to 3.2 eV too high.", "Energies are from the Fermi level, and states are counted down to −12 eV, or −17 for Zn 3d. A shell may have gaps between its marks, so its centre is a mean and needn't be a level. Weight in a distant band can pull a mark far out, and the centre too.", "Densities of states are of both spins, and are converged to about 5%, except beside narrow peaks and in dips. Those at the Fermi level are averaged over about 0.1 eV, so beside a steep edge they take in its tail."], "caution": "Some of these results are doubtful; see the notes after them.", "structure": {"cell": {"a": 10.115, "b": 2.829, "c": 6.537, "beta": 104.28}, "sites": [["Ag", "4i", 0.0287, 0, 0.2974], ["Zn", "4i", 0.3057, 0, 0.3622], ["Zn", "4i", 0.3555, 0, 0.9722]], "relaxed_in": "r²SCAN", "starting_structure": "a calculated one from the Alexandria database"}, "values": {"filled_shells": {"Ag 4d": {"electrons_per_atom": 9.9, "centre_eV": -5.43, "lower_mark_eV": -6.9, "upper_mark_eV": -4.3}, "Zn 3d": {"electrons_per_atom": 10.0, "centre_eV": -7.83, "lower_mark_eV": -8.4, "upper_mark_eV": -7.1}}, "states_at_the_fermi_level_per_eV_per_atom": 0.23, "mean_states_per_eV_per_atom_in_ranges_from_the_fermi_level": {"−1.5 to 0 eV": 0.27, "−0.3 to 0 eV": 0.24, "0 to 0.3 eV": 0.23, "0 to 1.5 eV": 0.2}, "shares_at_the_fermi_level_percent": {"Ag 4d": 5, "Zn 3d": 1, "the rest": 93}, "states_at_the_fermi_level_per_eV_per_atom_of_its_element": {"Ag 4d": 0.037, "Zn 3d": 0.005}}, "ground_state": {"method": "r²SCAN", "program": "our DFT code", "energy_above_hull_meV_per_atom": 18, "magnetic_order": "none"}, "notes_on_the_results": {"notes": ["Within 1.5 eV of the Fermi level the density of states, per eV and atom and averaged over about 0.1 eV, is highest (0.28) at −0.55 eV. Within 1.5 eV of the Fermi level it is lowest (0.17) at +1.05 eV.", "The rest of the states lies in shells that aren't named, such as most elements' outer s, or in no orbital, as between the atoms. At the Fermi level it is so large that the named shells are a poor description. Most metals' empty p shells aren't projected on, so their neighbours' counts and shares take in part of that weight.", "The remaining notes are on the crystal's structure and ground state.", "The crystal lies 18 meV per atom above another structure of this formula, one built by analogy with a form of AgBe₂, in space group Fd-3m."]}, "run_times": {"this_property": ["Our DFT code, r²SCAN single point with density of states (6 atoms, 1,014 k-points, 6,336-point k-mesh for the density of states): 33 s on 16 vCPUs (AMD EPYC)."]}}